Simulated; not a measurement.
{"material": "Cu₃Au(111) on Hf-ended SrHfO₃(010) (orthorhombic perovskite structure)", "family": "metal films on oxides and halides", "design": {"metal": "Cu3Au(111)", "substrate": "SrHfO3(010):Hf"}, "interface": "Cu₃Au(111) on Hf-ended SrHfO₃(010) (orthorhombic perovskite structure)", "metal_structure": "L1₂", "model": "A clean film on a clean face, at 0 K. It is strained to a common cell with at least six of its atoms to a layer, and never to a smaller one or a multiple of that, even where the two lattices match, so it usually meets the face at many different sites. The work of adhesion is the work to part them, or twice the metal's surface energy if that is less. The contact angle follows from it by the Young–Dupré equation.", "method": "r²SCAN+rVV10 with PAW at 450 eV, in the DFT code. The learned potential PET-MAD searched for the face's reconstruction and the film's placing, and DFT relaxed the lowest that it found, with the ceramic's lower half held and the film's outer layers rigid. There is no dipole correction. Each material's crystal and surface energy, and an insulator's band edges, were calculated once beforehand, and aren't among this design's timed runs.", "check_against_measurements": {"summary": "The work of adhesion was compared with published wetting, mostly read at second hand (Harding 1970, Ogino 1973, Li 1992, Gladkikh 2015, and others). Nearly all is of liquid drops, whose works were divided by 0.78, the median ratio of the liquids' measured tensions to the calculated surface energies. On 46 pairs, changes were 0.73 J/m² off, against 0.84 for predicting none, but changes of substrate alone were no better than predicting none, and Fe, Co and Ni on silica came out about 1 J/m² too low. So the least change is supported only for a change of metal. A single contact angle, fitted to all pairs, does better, at 0.60. Pairs that reacted in the laboratory were left out, though some are allowed here, such as Ti on MgO. The angle was not scored, and the height and the barrier are unchecked. Three pairs that were found later, on Y₂O₃ and BaTiO₃, were missed by 0.4 to 0.6 J/m², and leave those figures nearly as they are. Only 16 of the listed crystals were compared, so the rest are unchecked, as are films of Sb, Bi and compounds.", "properties": {"work of adhesion": {"bar": "missed, with an error in a change of 0.73 J/m² where at most 0.45 was allowed, and 73% of signs right where 80% were needed", "least_change_taken_as_resolved": "0.8 J/m²"}}, "failed": {"a work of adhesion's change between two substrates": "an error in a change of 0.68 J/m², against a bar of 0.45 and 0.60 for predicting no change"}}, "warnings": ["This face's ending names its highest atoms, or an ionic crystal's highest cation, which needn't make up its whole outer plane.", "The film is perfectly ordered, and none of its elements is let gather at a face. Its contact angle is only formal.", "To fit the cell, the film is strained by over 7% in one direction, far more than a thick film would hold. The work to part is that strained film's, while the metal's surface energy, which sets the contact angle and caps the work of adhesion, is the unstrained one."], "work_of_adhesion_J_per_m2": 1.14, "work_to_part_J_per_m2": 1.14, "work_to_part_before_sides_relax_J_per_m2": 1.45, "work_to_part_by_PET_MAD_J_per_m2": 0.68, "contact_angle_degrees": 108, "metal_surface_energy_J_per_m2": 1.63, "ceramic_surface_energy_mean_of_both_faces_J_per_m2": 1.52, "first_layer_above_highest_ceramic_atom_angstrom": 2.12, "first_layer_to_nearest_ceramic_atom": {"Au–Sr": {"least_angstrom": 4.6, "mean_angstrom": 4.86}, "Au–O": {"least_angstrom": 2.77, "mean_angstrom": 2.99}, "Au–Hf": {"least_angstrom": 2.89, "mean_angstrom": 3.15}, "Cu–Sr": {"least_angstrom": 4.51, "mean_angstrom": 4.8}, "Cu–O": {"least_angstrom": 2.03, "mean_angstrom": 2.79}, "Cu–Hf": {"least_angstrom": 2.84, "mean_angstrom": 3.1}}, "in_the_top_angstrom_of_a_cell_of_the_bare_face": "4 O and 2 Hf", "area_angstrom2": 99.8, "film_principal_strains": [0.0949, -0.0473], "angle_as_laid_between_film_shortest_in_plane_bond_and_face_shortest_repeat_degrees": 0.0, "k_mesh": [5, 2, 1], "electron_barrier_with_HSE06_edges_eV": 2.72, "ceramic_HSE06_gap_on_its_mesh_eV": 5.88, "barrier_range_over_the_middle_atoms_eV": 0.46, "barrier_definition": "The bulk's HSE06 conduction edge, lined up on the electrostatic potential at the slab's middle atoms, less the slab's r²SCAN+rVV10 Fermi level. The range is the span of those atoms' line-ups. That span is between single sites of a thin, relaxed slab, and isn't the mean's error. In 173 test designs the innermost atoms alone moved the mean by at most about 0.25 eV.", "bulk_HSE06_and_r2SCAN_edges_seconds_on_16_CPUs": 79, "crystals": ["SrHfO₃ is indexed in Pnma, with a = 5.781 Å, b = 8.139 Å, c = 5.754 Å, as DFT relaxed it. It started from the Materials Project's entry mp-3378, which PET-MAD relaxed first.", "Cu₃Au is indexed in Pm-3m, with a = 3.716 Å, as DFT relaxed it. It started from the Crystallography Open Database's entry 9013496, which PET-MAD relaxed first."], "structure_relaxed_by_PET_MAD": {"cell_angstrom": [[5.754, 0.0, 0.0], [0.0, 17.343, 0.0], [0.0, 0.0, 26.024]], "elements": ["Sr", "Sr", "Sr", "Sr", "Sr", "Sr", "O", "O", "O", "O", "O", "O", "O", "O", "O", "O", "O", "O", "Hf", "Hf", "Hf", "Hf", "Hf", "Hf", "O", "O", "O", "O", "O", "O", "Sr", "Sr", "Sr", "Sr", "Sr", "Sr", "O", "O", "O", "O", "O", "O", "O", "O", "O", "O", "O", "O", "Hf", "Hf", "Hf", "Hf", "Hf", "Hf", "O", "O", "O", "O", "O", "O", "Cu", "Cu", "Cu", "Cu", "Cu", "Cu", "Cu", "Cu", "Cu", "Cu", "Cu", "Cu", "Au", "Au", "Au", "Au", "Cu", "Cu", "Cu", "Cu", "Cu", "Cu", "Cu", "Cu", "Cu", "Cu", "Cu", "Cu", "Au", "Au", "Au", "Au", "Cu", "Cu", "Cu", "Cu", "Cu", "Cu", "Cu", "Cu", "Cu", "Cu", "Cu", "Cu", "Au", "Au", "Au", "Au", "Cu", "Cu", "Cu", "Cu", "Cu", "Cu", "Cu", "Cu", "Cu", "Cu", "Cu", "Cu", "Au", "Au", "Au", "Au"], "positions_angstrom": [[5.654, 5.559, 5.641], [5.654, 11.34, 5.641], [5.654, 17.121, 5.641], [2.976, 2.668, 5.642], [2.976, 8.449, 5.642], [2.976, 14.23, 5.642], [5.371, 3.041, 5.5], [5.371, 8.822, 5.5], [5.371, 14.603, 5.5], [3.26, 0.15, 5.5], [3.26, 5.931, 5.5], [3.26, 11.712, 5.5], [1.665, 4.096, 7.228], [1.665, 9.878, 7.228], [1.665, 15.659, 7.228], [1.212, 1.206, 7.228], [1.212, 6.987, 7.228], [1.212, 12.768, 7.228], [2.87, 17.318, 7.483], [2.87, 5.756, 7.483], [2.87, 11.537, 7.483], [0.007, 2.865, 7.483], [0.007, 8.646, 7.483], [0.007, 14.427, 7.483], [4.503, 4.524, 7.822], [4.503, 10.305, 7.822], [4.503, 16.086, 7.822], [4.128, 1.633, 7.822], [4.128, 7.414, 7.822], [4.128, 13.195, 7.822], [2.898, 3.016, 9.605], [2.93, 8.719, 9.633], [2.896, 14.547, 9.689], [5.693, 0.091, 9.624], [5.741, 5.85, 9.628], [5.727, 11.63, 9.672], [2.5, 5.843, 9.574], [2.489, 11.383, 9.581], [2.446, 17.274, 9.601], [0.398, 2.77, 9.569], [0.431, 8.648, 9.604], [0.368, 14.583, 9.569], [4.188, 1.552, 11.162], [4.38, 7.212, 11.245], [4.286, 13.055, 11.234], [4.361, 4.389, 11.152], [4.309, 10.113, 11.225], [4.383, 16.0, 11.315], [-0.023, 2.918, 11.528], [-0.005, 8.689, 11.555], [0.017, 14.483, 11.536], [2.862, 0.05, 11.555], [2.898, 5.781, 11.548], [2.849, 11.589, 11.55], [1.223, 1.31, 11.942], [1.569, 7.317, 11.926], [1.412, 12.998, 11.492], [1.496, 4.285, 11.614], [1.358, 10.178, 12.032], [1.582, 15.814, 11.983], [7.774, 7.475, 13.942], [4.874, 20.5, 14.329], [7.756, 16.074, 14.011], [4.874, 11.834, 14.234], [6.631, 9.846, 14.012], [3.646, 22.647, 14.315], [6.537, 18.428, 13.941], [3.644, 13.962, 14.208], [5.138, 7.46, 14.222], [8.093, 20.544, 14.181], [5.092, 16.125, 14.157], [8.146, 11.853, 14.395], [3.703, 9.578, 14.122], [6.439, 22.552, 14.162], [3.636, 18.256, 14.209], [6.45, 13.848, 14.261], [5.151, 9.047, 16.202], [7.916, 22.084, 16.294], [5.138, 17.725, 16.227], [7.946, 13.43, 16.336], [3.633, 11.111, 16.376], [6.527, 6.876, 16.259], [3.561, 19.848, 16.353], [6.472, 15.547, 16.279], [7.832, 9.069, 16.151], [5.069, 22.121, 16.341], [7.794, 17.704, 16.168], [4.987, 13.422, 16.324], [6.463, 11.271, 16.268], [3.549, 6.975, 16.25], [6.5, 19.916, 16.239], [3.555, 15.637, 16.226], [7.913, 10.678, 18.378], [5.036, 23.686, 18.378], [7.913, 19.35, 18.378], [5.036, 15.014, 18.378], [3.598, 8.511, 18.378], [6.475, 21.518, 18.378], [3.598, 17.182, 18.378], [6.475, 12.846, 18.378], [5.036, 10.678, 18.378], [7.913, 23.686, 18.378], [5.036, 19.35, 18.378], [7.913, 15.014, 18.378], [6.475, 8.511, 18.379], [3.598, 21.518, 18.379], [6.475, 17.182, 18.379], [3.598, 12.846, 18.379], [7.913, 7.788, 20.524], [5.036, 20.795, 20.524], [7.913, 16.46, 20.524], [5.036, 12.124, 20.524], [6.475, 9.956, 20.524], [3.598, 22.963, 20.524], [6.475, 18.627, 20.524], [3.598, 14.292, 20.524], [5.036, 7.788, 20.524], [7.913, 20.795, 20.524], [5.036, 16.46, 20.524], [7.913, 12.124, 20.524], [3.598, 9.956, 20.524], [6.475, 22.963, 20.524], [3.598, 18.627, 20.524], [6.475, 14.292, 20.524]]}, "structure_relaxed_by_DFT": {"cell_angstrom": [[5.754, 0.0, 0.0], [0.0, 17.343, 0.0], [0.0, 0.0, 26.024]], "elements": ["Sr", "Sr", "Sr", "Sr", "Sr", "Sr", "O", "O", "O", "O", "O", "O", "O", "O", "O", "O", "O", "O", "Hf", "Hf", "Hf", "Hf", "Hf", "Hf", "O", "O", "O", "O", "O", "O", "Sr", "Sr", "Sr", "Sr", "Sr", "Sr", "O", "O", "O", "O", "O", "O", "O", "O", "O", "O", "O", "O", "Hf", "Hf", "Hf", "Hf", "Hf", "Hf", "O", "O", "O", "O", "O", "O", "Cu", "Cu", "Cu", "Cu", "Cu", "Cu", "Cu", "Cu", "Cu", "Cu", "Cu", "Cu", "Au", "Au", "Au", "Au", "Cu", "Cu", "Cu", "Cu", "Cu", "Cu", "Cu", "Cu", "Cu", "Cu", "Cu", "Cu", "Au", "Au", "Au", "Au", "Cu", "Cu", "Cu", "Cu", "Cu", "Cu", "Cu", "Cu", "Cu", "Cu", "Cu", "Cu", "Au", "Au", "Au", "Au", "Cu", "Cu", "Cu", "Cu", "Cu", "Cu", "Cu", "Cu", "Cu", "Cu", "Cu", "Cu", "Au", "Au", "Au", "Au"], "positions_angstrom": [[5.654, 5.559, 5.641], [5.654, 11.34, 5.641], [5.654, 17.121, 5.641], [2.976, 2.668, 5.642], [2.976, 8.449, 5.642], [2.976, 14.23, 5.642], [5.371, 3.041, 5.5], [5.371, 8.822, 5.5], [5.371, 14.603, 5.5], [3.26, 0.15, 5.5], [3.26, 5.931, 5.5], [3.26, 11.712, 5.5], [1.665, 4.096, 7.228], [1.665, 9.878, 7.228], [1.665, 15.659, 7.228], [1.212, 1.206, 7.228], [1.212, 6.987, 7.228], [1.212, 12.768, 7.228], [2.87, 17.318, 7.483], [2.87, 5.756, 7.483], [2.87, 11.537, 7.483], [0.007, 2.865, 7.483], [0.007, 8.646, 7.483], [0.007, 14.427, 7.483], [4.503, 4.524, 7.822], [4.503, 10.305, 7.822], [4.503, 16.086, 7.822], [4.128, 1.633, 7.822], [4.128, 7.414, 7.822], [4.128, 13.195, 7.822], [2.883, 3.014, 9.578], [2.93, 8.718, 9.613], [2.896, 14.546, 9.676], [5.683, 0.091, 9.605], [5.738, 5.847, 9.627], [5.728, 11.634, 9.659], [2.493, 5.894, 9.564], [2.482, 11.39, 9.571], [2.423, 17.289, 9.591], [0.401, 2.776, 9.562], [0.436, 8.656, 9.598], [0.368, 14.614, 9.561], [4.198, 1.551, 11.119], [4.392, 7.212, 11.262], [4.302, 13.055, 11.235], [4.303, 4.377, 11.127], [4.301, 10.122, 11.2], [4.358, 16.0, 11.299], [-0.046, 2.938, 11.51], [-0.007, 8.705, 11.539], [0.019, 14.496, 11.521], [2.865, 0.07, 11.531], [2.884, 5.798, 11.53], [2.851, 11.598, 11.534], [1.252, 1.375, 11.958], [1.588, 7.369, 11.935], [1.445, 13.043, 11.464], [1.403, 4.379, 11.568], [1.332, 10.223, 12.028], [1.545, 15.871, 11.995], [7.767, 7.472, 13.937], [4.861, 20.493, 14.313], [7.728, 16.089, 13.984], [4.862, 11.837, 14.197], [6.627, 9.848, 13.99], [3.664, 22.643, 14.28], [6.531, 18.452, 13.912], [3.637, 13.977, 14.168], [5.161, 7.46, 14.206], [8.125, 20.522, 14.199], [5.145, 16.125, 14.162], [8.15, 11.847, 14.366], [3.709, 9.573, 14.098], [6.462, 22.523, 14.122], [3.652, 18.234, 14.198], [6.46, 13.832, 14.247], [5.169, 9.049, 16.165], [7.938, 22.088, 16.248], [5.162, 17.727, 16.193], [7.975, 13.428, 16.286], [3.641, 11.109, 16.328], [6.534, 6.872, 16.215], [3.569, 19.836, 16.324], [6.484, 15.534, 16.253], [7.822, 9.087, 16.125], [5.071, 22.135, 16.29], [7.776, 17.714, 16.127], [4.962, 13.43, 16.273], [6.459, 11.293, 16.22], [3.545, 6.988, 16.196], [6.499, 19.932, 16.203], [3.547, 15.654, 16.174], [7.918, 10.667, 18.323], [5.041, 23.674, 18.323], [7.918, 19.338, 18.323], [5.041, 15.002, 18.323], [3.602, 8.499, 18.323], [6.479, 21.506, 18.323], [3.602, 17.17, 18.323], [6.479, 12.834, 18.323], [5.041, 10.667, 18.323], [7.918, 23.674, 18.323], [5.041, 19.338, 18.323], [7.918, 15.002, 18.323], [6.479, 8.499, 18.323], [3.602, 21.506, 18.323], [6.479, 17.17, 18.323], [3.602, 12.834, 18.323], [7.918, 7.776, 20.469], [5.041, 20.783, 20.469], [7.918, 16.448, 20.469], [5.041, 12.112, 20.469], [6.479, 9.944, 20.469], [3.602, 22.951, 20.469], [6.479, 18.616, 20.469], [3.602, 14.28, 20.469], [5.041, 7.776, 20.469], [7.918, 20.783, 20.469], [5.041, 16.448, 20.469], [7.918, 12.112, 20.469], [3.602, 9.944, 20.469], [6.479, 22.951, 20.469], [3.602, 18.616, 20.469], [6.479, 14.28, 20.469]]}, "notes_on_the_results": {"warnings": ["The ceramic's highest atom, from which the height is taken, is one O that stands 0.22 Å higher than the top of the bare face. It needn't have risen alone."]}, "run_times": ["search of a film's placings with PET-MAD (124 atoms): 146 s on 16 vCPUs (AMD EPYC).", "r²SCAN+rVV10 relaxation of a slab, 5 runs (60 to 124 atoms): 91 to 487 s each on 16 vCPUs (AMD EPYC, Intel Xeon).", "r²SCAN+rVV10 levels of a slab (124 atoms): 169 s on 16 vCPUs (AMD EPYC)."]}